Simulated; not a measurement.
{"formula": "La3Cu2Zn2P4", "space_group": "P-3m1", "property": "Bader charges", "method": {"name": "r²SCAN, with Bader's analysis of the density", "program": "our DFT code", "known_error": "In our tests on over 100 crystals, our DFT code's and VASP's mean charges of an element differed by 0.01 e in the median, and by about 0.3 e at most, in perchlorates, where our DFT code's match a calculation with all the electrons."}, "notes": ["A Bader charge is not an oxidation state: in a salt it's usually smaller, and in an alloy it also counts how the atoms share the space.", "Our own script averages the atoms' charges, and gives any maximum of the density on a bond between two like atoms of a non-metal or metalloid to those atoms.", "Electrons between the atoms, as in an electride, count as an atom's unless the density has a maximum there."], "structure": {"cell": {"a": 4.033, "c": 15.585}, "sites": [["La", "1a", 0, 0, 0], ["La", "2c", 0, 0, 0.2724], ["Cu", "2d", "1/3", "2/3", 0.137], ["Zn", "2d", "1/3", "2/3", 0.5606], ["P", "2d", "1/3", "2/3", 0.3991], ["P", "2d", "1/3", "2/3", 0.8612]], "relaxed_in": "r²SCAN", "starting_structure": "a calculated one from the Alexandria database"}, "values": {"mean_charges_e": {"La": 1.49, "Cu": -0.25, "Zn": 0.6, "P": -1.29}, "mean_basin_volumes_Å3": {"La": 22.2, "Cu": 15.6, "Zn": 13.9, "P": 23.5}}, "ground_state": {"method": "r²SCAN", "program": "our DFT code", "energy_above_hull_meV_per_atom": 87, "magnetic_order": "none"}, "run_times": {"this_property": ["Our DFT code, r²SCAN single point with Bader charges (11 atoms, 576 k-points): 31 s on 4 vCPUs (AMD EPYC)."]}}